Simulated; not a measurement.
{"formula": "LuAg2", "space_group": "I4/mmm", "property": "relaxed structure and ground state", "method": {"name": "r²SCANh", "program": "dft", "in_general": "The crystal is relaxed with density functional theory in a plane-wave PAW code, using r²SCANh, a hybrid of r²SCAN with a tenth of exact exchange, with spin. DFT starts from a learned potential's guess (PET-MAD or PET-OMat) where that lies near the starting structure, and from the starting structure too where the guess goes far. A few collinear magnetic orders are tried wherever a moment survives, and the relaxation keeps the starting symmetry unless such an order lowers it. All this is at 0 K, for perfectly ordered crystals, without zero-point energy, spin–orbit coupling, a Hubbard U or long-range dispersion forces. Here r²SCAN relaxes each crystal first and searches its magnetic orders. r²SCANh then relaxes it again on a coarser k-mesh, and its energy is corrected to the usual mesh by the change that r²SCAN shows between the two. That leaves an error of about 2 meV per atom in an insulator, and up to 20 in a metal. Where both functionals give a crystal no moments and a gap of over 0.15 eV, and r²SCAN shows that the coarser mesh displaces its structure, that is corrected in the same way."}, "notes": ["r²SCANh began from r²SCAN's result, and ran on a coarser k-mesh. Its energy is corrected to the usual mesh by the change that r²SCAN shows between the two, which in a metal leaves it uncertain by 5 to 20 meV per atom."], "structure": {"cell": {"a": 3.627, "c": 9.16}, "sites": [["Lu", "2a", 0, 0, 0], ["Ag", "4e", 0, 0, 0.3298]], "relaxed_in": "r²SCANh", "starting_structure": "a calculated one from the Materials Project", "before_relaxation": {"space_group": "I4/mmm", "cell": {"a": 3.638, "c": 9.055}, "sites": [["Lu", "2a", 0, 0, 0], ["Ag", "4e", 0, 0, 0.3316]]}}, "values": {"volume_Å3_per_atom": 20.08, "density_g_per_cm3": 10.77, "formation_energy_eV_per_atom": -0.31, "band_gap_eV": 0.0, "magnetic_order": "none"}, "notes_on_the_results": {"notes": ["Relaxed LuAg₂: space group I4/mmm, 3 atoms in the primitive cell, 20.08 Å³ per atom, 10.77 g/cm³", "Neighbours: Lu has 10 Ag (8 at 3.00 and 2 at 3.02 Å) and 4 Lu at 3.63 Å. Ag has 5 Ag (4 at 2.95 and 1 at 3.12 Å) and 5 Lu (4 at 3.00 and 1 at 3.02 Å).", "Formation energy: −0.310 eV per atom, from hcp Lu (space group P6_3/mmc, ferromagnetic in the lowest state that our search found in r²SCANh, unlike the real metal) and fcc Ag (space group Fm-3m).", "Magnetism: no moments. No lower state with moments came from a search in r²SCAN.", "r²SCAN had relaxed the crystal to 20.06 Å³ per atom.", "Band gap (r²SCANh): none, so it is a metal."]}, "run_times": {"this_calculation": ["r²SCAN single point, 6 runs (3 atoms): from 5 s (512 k-points, light settings) to 11 s (3,888 k-points) on 4 vCPUs (AMD EPYC), summing to 43 s.", "r²SCAN relaxation (3 atoms, 600 k-points, 4 steps): 9 s on 4 vCPUs (AMD EPYC).", "r²SCAN relaxation (3 atoms, 3,888 k-points, 5 steps): 12 s on 16 vCPUs (AMD EPYC).", "r²SCANh relaxation (3 atoms, 432 k-points, 4 steps): 3.9 min on 16 vCPUs (Intel Xeon).", "Together these used 69 vCPU-minutes."]}}